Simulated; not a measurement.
{"formula": "In2Si2O7", "space_group": "Fd-3m", "property": "surface energy and band edges", "of": {"face": "(1 1 1)", "terminations": ["3 O, with O at 0.29 Å beneath it as cut", "3 O, with InSi3 at 0.39 Å beneath it as cut"]}, "method": {"name": "r²SCAN on a slab", "program": "dft"}, "notes": ["The cut breaks 10.4 In–O (2.04 to 2.37 Å) and 7.8 Si–O (1.80 Å) bonds per nm², for the two new faces together.", "The slab's two sides differ, so its energy and stress are their means, and any pair of numbers is in the order of the terminations.", "The slab is bare and stoichiometric. A learned potential (PET-OMat) chose its cut.", "The remaining notes are on the crystal's structure and ground state.", "A real form can lie above another if it is made at high pressure or temperature. DFT can also misrank two forms, as r²SCAN puts rutile above anatase, and hcp Co above bcc.", "The gap in r²SCAN is typically 20 to 30% too narrow, by our tests."], "caution": "Some of these results are doubtful; see the notes after them.", "structure": {"origin_choice": 2, "cell": {"a": 9.432}, "sites": [["In", "16c", 0, 0, 0], ["Si", "16d", 0.5, 0.5, 0.5], ["O", "8a", 0.125, 0.125, 0.125], ["O", "48f", 0.4289, 0.125, 0.125]], "relaxed_in": "r²SCAN", "starting_structure": "a measured one from the Crystallography Open Database", "slab": {"atoms": 66, "thickness_A": 16.3, "surface_cell": {"a": 6.67, "b": 6.67, "gamma": 120.0}}}, "values": {"mean_surface_energy_J_per_m2": null, "ionisation_energy_eV": null, "electron_affinity_eV": null}, "ground_state": {"method": "r²SCAN", "program": "dft", "energy_above_hull_meV_per_atom": 113, "magnetic_order": "none"}, "notes_on_the_results": {"notes": ["As cut, the slab has an electric field inside, from a polar cut or from charge that passes between its sides, and it wasn't relaxed. Another termination of this face needn't have one. Such a field tilts a slab's levels, and makes its energy depend on its thickness. So its figures are unreliable, and none is given as a value.", "The remaining notes are on the crystal's structure and ground state.", "The crystal lies 113 meV per atom above another structure of this formula, a measured one (COD 8101227) in space group C2/m."], "on_the_method": {"known_error": "None applies, since it gives no value."}}, "run_times": {"this_property": ["The learned potential PET-OMat, first guess at the structure, which DFT may not use (22 atoms): 13 s on 4 vCPUs (AMD EPYC).", "The learned potential PET-OMat, screening and relaxations of candidate slabs, 6 runs: from 93 s (at most 128 atoms, 1 face) to 4.5 min (at most 128 atoms, 6 faces) on 16 vCPUs (AMD EPYC), summing to 17 min.", "r²SCAN single point, 18 runs: from 9 s (22 atoms, 78 k-points) to 12 min (198 atoms, 36 k-points, cell with vacuum) on 16 vCPUs (AMD EPYC), summing to 50 min.", "r²SCAN single point, 5 runs: from 8 s (22 atoms, 81 k-points) to 50 s (66 atoms, 9 k-points, cell with vacuum) on 4 vCPUs (AMD EPYC), summing to 1.8 min.", "r²SCAN relaxation in a fixed cell, 2 runs (6 k-points, cell with vacuum): 47 s (88 atoms, 7 steps) and 2.0 min (132 atoms, 9 steps) on 16 vCPUs (AMD EPYC).", "r²SCAN single point with band energies (132 atoms, 9 k-points, bands at 14 k-points, cell with vacuum): 2.0 min on 16 vCPUs (AMD EPYC).", "r²SCAN single point with band energies, 2 runs (22 atoms, bands at 1 k-point): 5 s (3×3×3 k-mesh) and 7 s (4×4×4 k-mesh) on 4 vCPUs (AMD EPYC).", "HSE06 single point with band energies (22 atoms, 4×4×4 k-mesh, bands at 1 k-point): 25 s on 16 vCPUs (AMD EPYC).", "HSE06 single point (88 atoms, 4 k-points, cell with vacuum): 22 min on 16 vCPUs (AMD EPYC).", "Together these used 25 vCPU-hours.", "These runs were for 6 cuts of its faces together."]}}